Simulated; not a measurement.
{"film": "amorphous In–Ga–Zn oxide (In:Ga:Zn = 1:1:2)", "defect": "an oxygen vacancy", "method": "Plane-wave PAW DFT in VASP 6.6.1, with the potentials In_d, Ga_d_GW, Zn, O and H, at 450 eV, in a periodic amorphous cell of about 72 metal atoms, made self-consistent at the one k-point (¼, ¼, ¼). Each run begins with a rough one in PBEsol, which in a charged cell gives a BRMIX warning, as it starts from neutral atoms. Every run is a single point at a structure that r²SCAN relaxed in our DFT code, in a cell that a learned potential had quenched. A defect's structure is a minimum from a search about one site. It needn't be the lowest there, nor its charge the stable one. The cell has one defect for about 100 O, and a uniform background cancels any charge. Its O are matched to the perfect film's by the least movement, which also names any vacant site, and a distance from the defect is from the nearest of that site and its H. r²SCAN and LAK are meta-GGAs, and HSE06 is a screened hybrid. A hyperfine coupling, as ESR or ENDOR sees it, is between the cell's one unpaired electron and a nucleus, with the atoms at rest, scalar relativity and no spin–orbit coupling. It has an isotropic (Fermi contact) part and a dipolar one, and its principal values include both. The core's polarisation is included for O, and left out for the metals. The nuclear g-factors are 5.586 for ¹H, −0.758 for ¹⁷O, 1.231 for ¹¹⁵In, 1.344 for ⁶⁹Ga and 0.350 for ⁶⁷Zn, from PySCF's table. An atom's spin is that within its own sphere, so the atoms' spins add up to less than one, and H's small sphere holds only about 37% of a neutral H atom's. The spread is the share of the atoms over which the spin lies, by the participation ratio of their spins' sizes. The pattern's standard deviation is that in field of all the ESR lines together, resolved splittings included, from the couplings of all the cell's In, Ga and H, taken as those isotopes, over all directions, at a g of 2 and in a much greater field. It isn't one line's width, and where one nucleus gives most of it, ESR may see separate lines. In, Ga and Zn count as bonded to O within 2.65, 2.35 and 2.5 Å, and to H within 2.45, 2.2 and 2.25, and H to O within 1.3.", "film's_making": "The film is modelled by 8 cubic, periodic and stoichiometric cells of 162 atoms, with no surface and no hydrogen of their own. A learned potential cooled each from a melt, at 30 K/ps from 1,900 to 700 K, at no pressure. Most compositions were cooled more slowly, but those like this one then tend to crystallise. r²SCAN relaxed the cells to zero pressure, though a cube keeps a shear stress of about 1 GPa, and aged them: it put a vacancy (neutral, and +2) or a proton at each O, or a hydride beside each metal atom, relaxed, undid that and relaxed again, and kept any form that was over 0.04 eV lower with no O–O or metal–metal bond. A wider search can still find lower ones. A sputtered or ALD film isn't made so, and its structure may differ.", "known_errors": "Such a form is almost never the stable one, and many sites have none. Of about 2,100, 99% lay over the mean of the two neighbouring charges in HSE06, and a neutral H atom by 1.7 to 3.2 eV. In eight small radicals in r²SCAN, each element's largest principal values were on average within 3% of those of PySCF with all electrons. In another, whose spin lies in a p orbital of O, r²SCAN's isotropic part there was 50% too large, and HSE06's 4%. At a Zn with spin in its d shell, the core's term that is left out can exceed the isotropic coupling. In six defects' cells in r²SCAN, four k-points moved the largest isotropic coupling by at most 3%, though in three the gap closed, so a larger cell, which wasn't tried, might not hold the electron so. LAK's and HSE06's values are at r²SCAN's structure, and would differ at their own. No second code has repeated a film.", "lab_check": "Against the largest principal values at ten nuclei, of interstitial Zn in ZnSe, H in CaF₂, muonium in MgO and the radicals ZnH, GaO and InO, HSE06's median miss was 5%, with eight within 30%, which passes our bars of 15% and three quarters. r²SCAN's was 5%, and LAK's 6%. But the only Ga and In among them, in GaO and InO, were 46 and 68% too small in HSE06, 30 and 44% in r²SCAN, and 10 and 12% in LAK. We found no measured coupling of a vacancy, or in a film.", "series": "Hyperfine couplings: oxygen vacancies in amorphous In–Ga–Zn oxide (In:Ga:Zn = 1:1:2)", "cell": {"name": "cell 8, site 79", "atoms_with_no_defect": "In18 Ga18 Zn36 O90", "side_Å": 12.73, "film's_density_g/cm³": 5.67}, "charge": "+1", "metals_about_the_vacant_site_in_the_perfect_film": "Ga2Zn", "atoms_within_4_Å_of_the_defect_or_described_below,_by_their_numbers_in_this_cell,_xyz_in_Å": "the vacant site: 0.00 0.00 0.00; Ga 31: 1.33 1.33 0.04; Zn 68: -1.13 -0.18 2.30; O 91: 0.65 2.41 -1.24; Ga 20: -0.73 -1.47 -2.44; O 152: 0.11 -2.64 -1.30; O 131: 0.63 -0.26 -2.88; O 159: 2.86 0.63 -0.73; Zn 63: 2.25 -0.86 -1.92; O 88: -2.52 1.02 1.61; O 139: -2.00 -1.75 1.79; Zn 57: 1.40 -2.89 0.27; O 84: -2.49 -1.36 -1.82; O 93: 2.02 2.30 1.46; O 146: 0.51 -2.80 2.00; O 95: -2.67 2.21 -0.85; Zn 64: 0.67 1.73 -3.07; In 7: -3.54 0.36 -1.07; O 118: -0.08 0.62 3.68; O 134: 2.91 -2.30 -0.82; Ga 30: 1.15 2.00 3.02; Zn 70: 3.75 -0.89 0.48; Zn 62: 3.75 3.21 1.21; In 5: -0.46 4.11 -1.11", "about_this_form": ["A wider search in r²SCAN has since found a lower form at this site and charge."], "electrons": "one more than O²⁻, OH⁻, H⁻ and H₂ need", "energy_over_the_mean_of_the_two_neighbouring_charges'_forms_in_HSE06_in_dft,_which_is_positive_if_this_form_is_never_the_stable_one_eV": 0.5, "spin's_spread": {"r²SCAN": 0.031, "LAK": 0.033, "HSE06": 0.027}, "atom_with_the_most_spin_in_its_sphere": {"r²SCAN": "Ga 31", "LAK": "Ga 31", "HSE06": "Ga 31"}, "nuclei,_which_are_any_H_and_the_atoms_with_the_most_spin_or_contact_density": [{"nucleus": "⁶⁹Ga of atom 31", "neighbours": "O at 1.81, 1.85 and 1.85 Å; nearest metal Ga at 3.06 Å", "from_the_defect_Å": 1.88, "in_the_perfect_film": "O at 1.81, 1.85, 1.86 and 1.86 Å; nearest metal Zn at 3.05 Å", "moved_from_there_Å": 0.18, "spin_in_s,_p_and_d": {"r²SCAN": "0.105 0.111 0.005", "LAK": "0.106 0.107 0.003", "HSE06": "0.109 0.114 0.008"}, "isotropic_coupling_MHz": {"r²SCAN": 2021, "LAK": 2077, "HSE06": 2078}, "principal_values_MHz": {"r²SCAN": [1948, 1950, 2164], "LAK": [2002, 2003, 2227], "HSE06": [2002, 2004, 2227]}}, {"nucleus": "¹⁷O of atom 93", "neighbours_(and_how_many_O_each_metal_has)": "Ga at 1.82 Å (4 O), Ga at 1.85 Å (3 O), Zn at 1.97 Å (4 O)", "from_the_defect_Å": 3.39, "in_the_perfect_film": "Ga at 1.82 Å (4 O), Ga at 1.86 Å (4 O), Zn at 1.98 Å (4 O)", "moved_from_there_Å": 0.17, "spin_in_s,_p_and_d": {"r²SCAN": "0.007 0.056 0.000", "LAK": "0.008 0.060 0.000", "HSE06": "0.008 0.054 0.000"}, "isotropic_coupling_MHz": {"r²SCAN": -68.4, "LAK": -69.3, "HSE06": -70.1}, "principal_values_MHz": {"r²SCAN": [-56.7, -57.1, -91.4], "LAK": [-58.0, -58.2, -91.8], "HSE06": [-58.1, -58.8, -93.3]}}, {"nucleus": "¹⁷O of atom 91", "neighbours_(and_how_many_O_each_metal_has)": "Ga at 1.81 Å (3 O), Zn at 1.95 Å (4 O), In at 2.03 Å (5 O)", "from_the_defect_Å": 2.79, "in_the_perfect_film": "Ga at 1.81 Å (4 O), Zn at 1.96 Å (4 O), In at 2.02 Å (5 O)", "moved_from_there_Å": 0.2, "spin_in_s,_p_and_d": {"r²SCAN": "0.006 0.053 0.000", "LAK": "0.006 0.058 0.000", "HSE06": "0.006 0.050 0.000"}, "isotropic_coupling_MHz": {"r²SCAN": -49.8, "LAK": -51.2, "HSE06": -50.0}, "principal_values_MHz": {"r²SCAN": [-38.7, -39.2, -71.5], "LAK": [-39.9, -40.4, -73.3], "HSE06": [-39.3, -39.8, -70.9]}}, {"nucleus": "⁶⁷Zn of atom 68", "neighbours": "O at 1.87, 1.91 and 1.97 Å; nearest metal Ga at 3.05 Å", "from_the_defect_Å": 2.57, "in_the_perfect_film": "O at 1.90, 1.91, 1.99 and 2.03 Å; nearest metal Ga at 3.22 Å", "moved_from_there_Å": 0.63, "spin_in_s,_p_and_d": {"r²SCAN": "0.004 0.007 0.007", "LAK": "0.002 0.007 0.010", "HSE06": "0.004 0.008 0.006"}, "isotropic_coupling_MHz": {"r²SCAN": 16.7, "LAK": 9.5, "HSE06": 17.6}, "principal_values_MHz": {"r²SCAN": [13.7, 15.3, 21.1], "LAK": [6.0, 8.0, 14.6], "HSE06": [14.7, 16.1, 21.9]}}, {"nucleus": "⁶⁷Zn of atom 62", "neighbours": "O at 1.97, 1.98, 2.01 and 2.01 Å; nearest metal Zn at 2.87 Å", "from_the_defect_Å": 5.08, "in_the_perfect_film": "O at 1.98, 2.00, 2.02 and 2.02 Å; nearest metal Zn at 2.91 Å", "moved_from_there_Å": 0.11, "spin_in_s,_p_and_d": {"r²SCAN": "0.004 0.003 0.002", "LAK": "0.004 0.003 0.002", "HSE06": "0.004 0.003 0.001"}, "isotropic_coupling_MHz": {"r²SCAN": 20.4, "LAK": 18.7, "HSE06": 18.7}, "principal_values_MHz": {"r²SCAN": [19.4, 19.7, 22.1], "LAK": [17.6, 18.0, 20.5], "HSE06": [17.8, 18.0, 20.3]}}, {"nucleus": "¹¹⁵In of atom 5", "neighbours": "O at 2.03, 2.05, 2.14, 2.16 and 2.62 Å; nearest metal Zn at 3.12 Å", "from_the_defect_Å": 4.28, "in_the_perfect_film": "O at 2.02, 2.05, 2.14, 2.16 and 2.61 Å; nearest metal Zn at 3.16 Å", "moved_from_there_Å": 0.07, "spin_in_s,_p_and_d": {"r²SCAN": "0.002 0.001 0.000", "LAK": "0.002 0.001 0.000", "HSE06": "0.002 0.001 0.000"}, "isotropic_coupling_MHz": {"r²SCAN": 64.4, "LAK": 44.4, "HSE06": 62.1}, "principal_values_MHz": {"r²SCAN": [62.5, 63.0, 67.7], "LAK": [42.4, 43.1, 47.6], "HSE06": [60.1, 60.6, 65.6]}}], "ESR_pattern's_standard_deviation_mT": {"whole": {"r²SCAN": 81.2, "LAK": 83.2, "HSE06": 83.4}, "without_the_nucleus_that_adds_most": {"r²SCAN": 7.5, "LAK": 5.3, "HSE06": 6.9}}, "run_times": ["r²SCAN single point with spin, and hyperfine couplings, in VASP (161 atoms): 2,304 s on 16 vCPUs (AMD EPYC).", "LAK single point with spin, and hyperfine couplings, in VASP (161 atoms): 2,353 s on 16 vCPUs (AMD EPYC).", "HSE06 single point with spin, and hyperfine couplings, in VASP (161 atoms): 4,577 s on 32 vCPUs (AMD EPYC)."]}